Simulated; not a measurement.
{"formula": "DyCdGa", "space_group": "P-62m", "property": "Seebeck coefficient against doping and temperature", "of": {"carriers": "electrons"}, "method": {"name": "Boltzmann equation at a constant relaxation time, on HSE06's bands without spin–orbit coupling, as our own script fitted them to its levels and r²SCAN's", "program": "Our DFT code and BoltzTraP2 26.3.1", "known_error": "In our tests on five undoped semimetals at 300 K, it had the wrong sign in two, and missed the measured coefficients by 8 to 79 μV/K, while it gave another, Fe₂VAl, a false gap of about 1 eV. In later tests with our DFT code on ScAs and WSi₂, whose bands overlap by over 1 eV, it had the right signs, and missed their small coefficients by up to 7 μV/K. Our only test on a doped crystal whose bands overlap by over 0.1 eV in r²SCAN was Cu₃SbSe₄, which is really a semiconductor, and there it missed measured coefficients by up to 370 μV/K. Those tests were with spin–orbit coupling."}, "notes": ["BoltzTraP2 interpolated the bands from 641 k-points that symmetry leaves distinct, and misses further points near the edges by about 3 meV.", "Each mass is that of one parabolic band with as many electrons and the same conductivity or Seebeck coefficient. Those are of the electrons alone, and count the undoped crystal's own among them.", "The values without an axis are for grains of all orientations side by side.", "While one sign of carrier conducts, the coefficient depends on how the relaxation time changes with energy, and not on its length. The second set of values has scattering in proportion to the density of states, which in doped crystals missed measurements by more, nearly always falling short, and sometimes had the wrong sign. Among undoped semimetals it had the measured sign in CoSi, NbP, NbAs, TaAs and ScAs, but on r²SCAN's bands not in Fe₂VAl.", "Doping only moves the Fermi level in the static crystal's bands, which is crude at 10²¹ per cm³. Phonon drag and polarons are left out, and whether the crystal can be so doped or so heated isn't calculated.", "The remaining notes are on the crystal's structure and ground state.", "Dy is calculated as trivalent, with its 4f electrons held in the core, so their moment and levels are left out. Its PAW file is pslibrary's, regenerated with an added f projector that was set by agreement with VASP."], "caution": "Some of these results are doubtful; see the notes after them.", "structure": {"cell": {"a": 7.196, "c": 4.373}, "sites": [["Dy", "3f", 0.4241, 0, 0], ["Cd", "3g", 0.7511, 0, 0.5], ["Ga", "1a", 0, 0, 0], ["Ga", "2d", "1/3", "2/3", 0.5]], "relaxed_in": "r²SCAN", "starting_structure": "a calculated one from the Materials Project"}, "values": {"net_doping_per_cm3": [1e+18, 1e+19, 1e+20, 1e+21], "seebeck_coefficient_microvolt_per_K": {"300 K": [-11, -11, -11, -11], "600 K": [-19, -19, -20, -23], "900 K": [-22, -22, -24, -34]}, "seebeck_coefficient_with_scattering_by_density_of_states_microvolt_per_K": {"300 K": [2, 2, 2, 25], "600 K": [5, 5, 7, 25], "900 K": [5, 6, 8, 23]}, "seebeck_coefficient_by_axis_microvolt_per_K": {"a": {"300 K": [-5, -5, -4, -29], "600 K": [-10, -11, -13, -49], "900 K": [-19, -19, -24, -62]}, "c": {"300 K": [-15, -15, -14, -1], "600 K": [-25, -24, -23, -8], "900 K": [-24, -24, -24, -15]}}, "conductivity_over_relaxation_time_1e18_per_ohm_m_s": {"300 K": [73, 73, 75, 90], "600 K": [72, 72, 74, 90], "900 K": [73, 74, 75, 91]}, "conductivity_over_relaxation_time_by_axis_1e18_per_ohm_m_s": {"a": {"300 K": [38, 38, 39, 47], "600 K": [39, 39, 39, 51], "900 K": [41, 41, 42, 55]}, "c": {"300 K": [140, 140, 150, 170], "600 K": [140, 140, 140, 170], "900 K": [140, 140, 140, 160]}}, "undoped_seebeck_coefficient_microvolt_per_K": {"300 K": -11, "600 K": -19, "900 K": -22}, "undoped_seebeck_coefficient_with_scattering_by_density_of_states_microvolt_per_K": {"300 K": 2, "600 K": 5, "900 K": 5}, "undoped_seebeck_coefficient_by_axis_microvolt_per_K": {"a": {"300 K": -5, "600 K": -10, "900 K": -19}, "c": {"300 K": -15, "600 K": -25, "900 K": -24}}, "undoped_conductivity_over_relaxation_time_1e18_per_ohm_m_s": {"300 K": 73, "600 K": 72, "900 K": 73}, "undoped_conductivity_over_relaxation_time_by_axis_1e18_per_ohm_m_s": {"a": {"300 K": 38, "600 K": 39, "900 K": 41}, "c": {"300 K": 140, "600 K": 140, "900 K": 140}}, "undoped_carriers_of_each_sign_per_cm3": {"300 K": 3.5e+20, "600 K": 3.8e+20, "900 K": 4.5e+20}, "fermi_level_above_the_conduction_band_bottom_eV": {"300 K": [0.21, 0.22, 0.23, 0.39], "600 K": [0.21, 0.21, 0.23, 0.37], "900 K": [0.2, 0.2, 0.22, 0.36]}, "conductivity_mass_in_electron_masses": {"300 K": [0.24, 0.24, 0.26, 0.45], "600 K": [0.27, 0.27, 0.29, 0.46], "900 K": [0.32, 0.32, 0.33, 0.48]}, "seebeck_mass_in_electron_masses": {"300 K": [0.56, 0.57, 0.57, 0.75], "600 K": [0.59, 0.59, 0.61, 0.82], "900 K": [0.67, 0.67, 0.69, 0.86]}, "highest_power_factor_over_relaxation_time_1e10_W_per_m_K2_s": {"300 K": 1.0, "600 K": 5.0, "900 K": 10}, "doping_at_that_power_factor_per_cm3": {"300 K": 1e+21, "600 K": 1e+21, "900 K": 1e+21}, "seebeck_coefficient_at_that_power_factor_microvolt_per_K": {"300 K": -11, "600 K": -23, "900 K": -34}, "overlap_of_these_bands_eV": 0.78}, "ground_state": {"method": "r²SCAN", "program": "our DFT code", "energy_above_hull_meV_per_atom": 0, "magnetic_order_without_4f_moments": "none"}, "notes_on_the_results": {"notes": ["The bands are r²SCAN's, corrected by a fit to HSE06's own levels at 43 k-points. Near the edges the fit misses a point that is left out of it by about 4 meV, on average.", "The bands have an overlap of 0.78 eV, against an overlap of 0.67 eV in r²SCAN. A narrow gap or an overlap can change much with the method, and these results with it. The 4f electrons of Dy are held in the core. That leaves out their moments, which would scatter the carriers, and their levels, which may lie in the gap and trap them.", "Within 0.3 eV of their bottom, the conduction bands have minima at a point near k = (0.2, 0.2, 0) (6 valleys). Here k is in the reciprocal axes of the conventional cell. Valleys with a barrier of under 15 meV between them count as one.", "These bands leave out spin–orbit coupling, which our DFT code can't give with the PAW files that we made to hold 4f in the core. It would change the coefficient wherever it splits or moves a band's edge.", "If the real crystal has a gap, even HSE06 may leave it too narrow or closed, since the structure was relaxed without one, which can move the bonds that set it.", "The undoped crystal's own electrons and holes change the coefficient by 10 μV/K or more up to 10²⁰ per cm³ at 300 K, up to 10²¹ at 600 K and up to 10²¹ at 900 K, and the second set's often at heavier doping and lower temperature too. Those values hang on the overlap, and on giving electrons and holes the same relaxation time.", "The undoped values hang on the overlap, and the coefficient above all on the assumption that electrons and holes have the same relaxation time. At 300, 600 and 900 K the two sets disagree even in its sign, so the bands alone don't settle it.", "The highest power factor is sought among the dopings of 10¹⁷ to 10²¹ per cm³ that give the coefficient the carriers' own sign, and leave the Fermi level within 0.5 eV of the overlap. At 300, 600 and 900 K it is still rising at one of those limits. At 300, 600 and 900 K its coefficient is under 100 μV/K in size, so the carriers' own conduction of heat would leave a poor thermoelectric."]}, "run_times": {"this_property": ["Our DFT code, r²SCAN single point with band energies, 3 runs (9 atoms, 360 k-points): from 30 s (bands at 9 k-points) to 38 s (bands at 30 k-points) on 4 vCPUs (Intel Xeon), summing to 99 s.", "Our DFT code, r²SCAN single point with band energies, 5 runs (9 atoms, 360 k-points): from 12 s (bands at 128 k-points) to 25 s (bands at 149 k-points) on 16 vCPUs (Intel Xeon), summing to 95 s.", "Gaussian-process model of a hybrid's correction to the bands, 3 runs: 1 to 2 s each on 4 vCPUs (AMD EPYC), summing to 5 s.", "Our DFT code, HSE06 single point with band energies, 2 runs (9 atoms, 45 k-points, light settings): 2.7 min (bands at 15 k-points) and 3.7 min (bands at 19 k-points) on 16 vCPUs.", "BoltzTraP2, band interpolation and Boltzmann transport (9 atoms, 11 bands, 641 irreducible k-points): 22 s on 4 vCPUs (AMD EPYC).", "BoltzTraP2, band interpolation and search for valleys (9 atoms, 11 bands, 641 irreducible k-points): 22 s on 4 vCPUs (AMD EPYC).", "Together these used 2.3 vCPU-hours."]}}